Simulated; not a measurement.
{"formula": "Ta6MoCr", "space_group": "I4/mmm", "property": "plasma frequency and Fermi velocity", "method": {"name": "r²SCAN", "program": "The DFT code and BoltzTraP2 26.3.1", "known_error": "In our tests on 28 metals, its plasma frequencies missed the measured ones by 13% in the median and were mostly too high, most of all in the magnets Fe and FeSn, at 1.7 and 2.6 times the measured."}, "notes": ["BoltzTraP2 interpolated the bands from 338 irreducible k-points. The sums over the Fermi surface are at 300 K, without spin–orbit coupling. The plasma frequency is Drude's, unscreened. All electrons are taken to have one mean free path λ, which isn't calculated. Correlations that make electrons heavier are left out.", "These are the figures of the magnetic order that is given, and can change much with that order.", "The remaining notes are on the crystal's structure and ground state.", "r²SCAN puts the magnetic metals Cr, Fe and Co too low in energy beside many of their compounds, so one that has been made can seem unstable, most of all where that element is among its competing phases.", "r²SCAN can give a metal moments that are too large, or that the real one lacks, and can choose the wrong order."], "caution": "The crystal's structure or ground state is in some doubt; see the notes after the results.", "values": {"plasma_frequency_eV": 6.11, "rms_fermi_velocity_1e5_m_per_s": 5.04, "resistivity_times_mean_free_path_1e-16_ohm_m2": 7.03, "lowest_plasma_frequency_eV": 4.96, "highest_plasma_frequency_eV": 6.61, "resistivity_times_mean_free_path_along_best_axis_1e-16_ohm_m2": 5.94, "resistivity_times_mean_free_path_along_worst_axis_1e-16_ohm_m2": 11.1, "spin_polarisation_of_current_percent": -2}, "structure": {"cell": {"a": 4.545, "c": 13.157}, "sites": [["Ta", "4e", 0, 0, 0.2515], ["Ta", "8g", 0, 0.5, 0.1181], ["Mo", "2a", 0, 0, 0], ["Cr", "2b", 0, 0, 0.5]], "relaxed_in": "r²SCAN", "starting_structure": "a calculated one from the Alexandria database"}, "ground_state": {"method": "r²SCAN", "program": "dft", "energy_above_hull_meV_per_atom": 56, "magnetic_order": "ferromagnetic", "kind_of_order_is_decided_in_this_method": false}, "notes_on_the_results": {"notes": ["The plasma frequency is 6.61 eV in the ab plane and 4.96 along c, with a root mean square of 6.11.", "The resistivity times λ is 5.94 × 10⁻¹⁶ Ω m² in the ab plane and 11.1 along c, with a harmonic mean of 7.03.", "The mean plasma frequency is 4.27 eV for the majority spin and 4.37 eV for the minority spin, which add in squares. In these sums the two spins have 0.35 and 0.60 states per eV and atom, with root-mean-square velocities of 5.79 and 4.54 × 10⁵ m/s. With one relaxation time, the current's spin polarisation is 2%, in favour of the minority spin.", "The remaining notes are on the crystal's structure and ground state.", "The magnetic order is undecided, since the lowest states are too close to rank with confidence."]}, "run_times": {"this_property": ["r²SCAN single point with band energies, 5 runs (8 atoms, 1,024 k-points, spin-polarised): from 20 s (bands at 153 k-points) to 34 s (bands at 320 k-points) on 16 vCPUs, summing to 2.0 min.", "BoltzTraP2, band interpolation and Boltzmann transport, 3 runs (8 atoms): from 12 s (17 bands, 338 irreducible k-points) to 14 s (18 bands, 153 irreducible k-points) on 4 vCPUs (AMD EPYC), summing to 39 s.", "Together these used 35 vCPU-minutes."]}}